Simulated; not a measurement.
{"formula": "CuInSe2", "space_group": "I-42d", "property": "relaxed structure and ground state", "method": {"name": "r²SCAN+D4", "program": "dft", "in_general": "The crystal is relaxed with density functional theory in a plane-wave PAW code, using r²SCAN+D4, with spin. That is r²SCAN, a meta-GGA functional, with the D4 correction for dispersion forces. DFT starts from a learned potential's guess (PET-MAD or PET-OMat) where that lies near the starting structure, and from the starting structure too where the guess goes far. A few collinear magnetic orders are tried wherever a moment survives, and the relaxation keeps the starting symmetry unless such an order lowers it. All this is at 0 K, for perfectly ordered crystals, without zero-point energy, spin–orbit coupling or a Hubbard U. D4 adds an attraction between pairs of atoms, whose strength goes by their elements, their numbers of neighbours and their estimated charges, and a term for triples. For many elements the pairs' strength can change abruptly with the number of neighbours, which put steps of up to 40 meV per atom in the energies of their measured crystals as we scaled the cells. Such steps turned up with Be, Na, Mg, K, Ca, Cr, Mn, Fe, Co, Ni, Rb, Sr, Tc, Ru, Pd, In, Sn, Cs, Ba, Eu, Re, Os, Tl and Pb, though seldom with some of them. Smaller ones, of up to about 7 meV per atom, also turned up with some of the other elements, most often Mo and W."}, "notes": ["The dispersion term of r²SCAN+D4 can change abruptly with an atom's number of neighbours. As we scaled measured crystals' cells, this put steps of up to 8 meV per atom in the energies of some with In. We didn't check this crystal or its elements' references for such a step. One could make its cell and energy wrong."], "structure": {"cell": {"a": 5.779, "c": 11.632}, "sites": [["Cu", "4a", 0, 0, 0], ["In", "4b", 0, 0, 0.5], ["Se", "8d", 0.2201, 0.25, 0.125]], "relaxed_in": "r²SCAN+D4", "starting_structure": "a measured one from the Crystallography Open Database", "before_relaxation": {"space_group": "I-42d", "cell": {"a": 5.784, "c": 11.621}, "sites": [["Cu", "4a", 0, 0, 0], ["In", "4b", 0, 0, 0.5], ["Se", "8d", 0.2274, 0.25, 0.125]]}}, "values": {"volume_Å3_per_atom": 24.28, "density_g_per_cm3": 5.75, "formation_energy_eV_per_atom": -0.545, "band_gap_eV": 0.07, "least_direct_gap_eV": 0.07, "magnetic_order": "none"}, "measured": ["Measured at 293 K: a = 5.784 Å and c = 11.621 Å (Souilah et al., Journal of Solid State Chemistry, 2010; COD 1563481). The relaxed volume is 0.1% smaller. In the measured cell, the relaxed fractional coordinates put every atom within 0.05 Å of its measured place."], "notes_on_the_results": {"notes": ["Relaxed CuInSe₂: space group I-42d, 8 atoms in the primitive cell, 24.28 Å³ per atom, 5.75 g/cm³", "Neighbours: Cu has 4 Se at 2.41 Å [CuSe₄ tetrahedron]. In has 4 Se at 2.61 Å [InSe₄ tetrahedron]. Se has 2 Cu at 2.41 Å and 2 In at 2.61 Å.", "Formation energy: −0.545 eV per atom, from fcc Cu (space group Fm-3m), fcc In (space group Fm-3m, not its usual form) and trigonal Se (space group P3_121).", "Magnetism: no moments. No lower state came from starting with parallel spins.", "Band gap (r²SCAN+D4): 0.07 eV, direct, at Γ."]}, "run_times": {"this_calculation": ["r²SCAN+D4 single point, 5 runs (8 atoms): from 18 s (432 k-points) to 85 s (200 k-points, spin-polarised, light settings) on 4 vCPUs (Intel Xeon), summing to 3.0 min.", "r²SCAN+D4 relaxation (8 atoms, 200 k-points, 4 steps): 2.2 min on 4 vCPUs (Intel Xeon).", "r²SCAN+D4 single point with band energies, 3 runs (8 atoms, 245 k-points): from 13 s (bands at 3 k-points) to 32 s (bands at 105 k-points) on 4 vCPUs (Intel Xeon), summing to 59 s.", "Together these used 25 vCPU-minutes."]}}